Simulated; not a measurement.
{"title": "The residual resistivity of TiSi2 (C54) with Ru on sites of Ti, 11.9 for each 100 of all its sites, which is 36% of its Ti sites", "composition, at.%": {"Ti": 21.4, "Si": 66.7, "Ru": 11.9}, "the perfect crystal": "TiSi2 (C54), Fddd (70)", "series": ["The residual resistivity of TiSi2 (C54) with Ru on sites of Ti", "The residual resistivity of TiSi2 (C54) with defects, about 12 for each 100 of all the crystal's sites", "The residual resistivity of silicides with Ru on sites of the other element, about 12 for each 100 of all the crystal's sites"], "method": "The Kubo–Greenwood formula, summed by our own script on the levels and velocities of plane-wave PAW DFT in VASP 6.6.1, in r²SCAN, PBEsol and LDA, all on structures that PBEsol relaxed at 400 eV on 2×2×2 k-points. Each method has one self-consistent run on each cell, on 8 other inequivalent k-points, at 400 eV, with a Gaussian smearing of 0.1 eV and the PBE PAW datasets Si, Ti_pv and Ru. The runs have no spin, and no moments were tried. A periodic cell conducts perfectly by itself, so each one's conductivity, as a mean over directions, was summed with an added scattering rate η of 0.1 to 0.5 eV (a Lorentzian's half width), and fitted to 1/(ρ + aη) + cη. The result is the cells' mean ρ, and the extrapolation is our own. The atoms are at rest, so it leaves out phonons, as well as grain boundaries, surfaces, spin–orbit coupling and localisation beyond the cell.", "structures found by": "Three supercells of different shapes each had 70 Ti and 140 Si sites. In each, 25 random Ti atoms were replaced by Ru. Each cell was shaken and relaxed on the learned potential PET-MAD, and PBEsol then relaxed its atoms and its cell. The disorder is frozen in, and wasn't annealed. We didn't calculate whether the crystal would hold so much, or would hold it in this form, so a real film may instead have other defects, clusters or a second phase.", "our tests": "We compared about 680 of our results with about 3 defects for each 100 sites, in PBEsol, with the dilute limit by another method and program, which they needn't match exactly. In hosts with ample carriers, about 530 defects with no spin gave a median of 0.99 times that limit, with four fifths between 0.78 and 1.22 times, and all between 0.3 and 2.5. Another 70 weak scatterers, whose limit is under 5 µΩ·cm, gave 0.8 to 2.3 times, and 34 that were run with spin 0.2 to 1.9. In semimetals and other hosts with few carriers, 46 gave 0.1 to 3.3 times. That leaves out the cases that we call unresolved and ten whose guests lay in another place, and no larger amount was compared. The functionals share these errors, so their spread is no bound on them.", "lab check": "This method narrowly passed its lab check on crystals. r²SCAN (or PBEsol, for three with moments) was off by a factor of 1.32 on average, where our limit for passing is 1.35, against the measured residual resistivities of 21 crystals with 2 to 26% of vacancies or solutes. It gave 0.6 to 1.3 times the measured value, but 3.5 times for one nitride whose perfect crystal is unstable. It put in the right order all ten pairs that differ only in amount, and whose measured values differ by over 20%. None had interstitials or exchanged atoms, and none was of NiAl, TiN, Ru, Mo, Rh or Ir.", "doubts": ["Some of these results are doubtful; see the notes after them."], "results": {"r²SCAN": {"the residual resistivity, in µΩ·cm": 343, "the same from each cell alone, µΩ·cm": [336, 352, 342], "the same from η of 0.2 to 0.6 eV, µΩ·cm": 332, "the same for the perfect crystal, which should give zero, µΩ·cm": 1.1, "states at the Fermi level, per eV and atom": 0.31, "the perfect crystal's states there": 0.36}, "PBEsol": {"the residual resistivity, in µΩ·cm": 330, "the same from each cell alone, µΩ·cm": [325, 337, 329], "the same from η of 0.2 to 0.6 eV, µΩ·cm": 319, "the same for the perfect crystal, which should give zero, µΩ·cm": 1.4, "states at the Fermi level, per eV and atom": 0.34, "the perfect crystal's states there": 0.39}, "LDA": {"the residual resistivity, in µΩ·cm": 329, "the same from each cell alone, µΩ·cm": [325, 336, 328], "the same from η of 0.2 to 0.6 eV, µΩ·cm": 319, "the same for the perfect crystal, which should give zero, µΩ·cm": 1.4, "states at the Fermi level, per eV and atom": 0.35, "the perfect crystal's states there": 0.4}}, "the methods' range, as % of their mean": 4, "the resistivity over the number of defects for each 100 of all the sites, µΩ·cm": {"r²SCAN": 29, "PBEsol": 28, "LDA": 28}, "each element's rough share of the states at the Fermi level within the atoms' spheres, in r²SCAN, %": {"Ti": 51, "Si": 17, "Ru": 32}, "the relaxed cells, in PBEsol": {"density, g/cm³": 5.12, "the perfect crystal's density, g/cm³": 4.18, "swelling over the perfect crystal with as many sites, % by volume (unsure by 0.5 points or more)": -3.5, "the largest principal strain of any cell against the perfect crystal, at equal volumes, % (unsure by up to 2 points)": 2.2, "rms move of the atoms from their sites, Å": 0.06, "shortest and typical distance from an atom of the first element to the nearest of the second, Å": {"Ru–Ru": [3.03, 3.19], "Ru–Ti": [3.04, 3.13], "Ru–Si": [2.42, 2.48], "Ti–Ti": [3.07, 3.13], "Ti–Si": [2.49, 2.52], "Si–Si": [2.44, 2.48]}}, "the first cell": {"vectors, Å": [[-4.6, -12.096, 4.266], [4.6, 4.066, 12.895], [-11.498, 8.08, 4.314]], "atoms, Å": [["Si", -14.93, -3.3, 10.64], ["Si", -3.5, -8.75, 6.43], ["Si", -13.85, -2.62, 12.91], ["Si", -2.35, -5.34, 8.56], ["Si", -3.46, -3.32, 6.46], ["Si", -3.43, -0.65, 6.45], ["Si", -2.32, -2.7, 8.56], ["Si", -2.28, 2.72, 8.63], ["Si", -1.12, 0.74, 6.4], ["Si", -1.15, 3.39, 6.51], ["Si", 0.03, 1.26, 8.61], ["Si", -4.61, -5.28, 12.85], ["Si", -3.46, -7.39, 10.81], ["Si", -3.43, -4.7, 10.72], ["Si", -2.3, -6.74, 12.89], ["Si", -2.31, -1.28, 12.88], ["Si", -1.14, -3.3, 10.69], ["Si", -1.14, -0.66, 10.76], ["Si", -0.01, -2.7, 12.83], ["Si", -0.01, 2.83, 12.93], ["Si", 1.14, 0.77, 10.76], ["Si", 1.13, 3.32, 10.77], ["Si", 2.26, 1.39, 12.92], ["Si", -2.32, -5.35, 17.15], ["Si", -1.14, -7.34, 15.01], ["Si", -1.12, -4.71, 15.01], ["Si", -4.61, -10.77, 4.23], ["Si", -4.57, -5.35, 4.27], ["Si", 1.15, -3.3, 14.99], ["Si", 1.14, -0.74, 15.04], ["Si", -2.32, -6.78, 4.3], ["Si", -2.33, -1.32, 4.33], ["Si", -1.15, -3.27, 2.17], ["Si", -1.13, -0.71, 2.17], ["Si", -11.51, 5.36, 8.6], ["Si", -4.58, -9.31, 8.55], ["Si", -5.72, 0.77, 6.48], ["Si", -5.69, 3.37, 6.46], ["Si", -4.6, 1.27, 8.6], ["Si", -9.22, -5.34, 12.83], ["Si", -3.45, 4.7, 6.47], ["Si", -8.06, -4.74, 10.7], ["Si", -2.29, 5.39, 8.67], ["Si", -6.92, -1.29, 12.84], ["Si", -5.75, -3.24, 10.73], ["Si", -5.75, -0.68, 10.74], ["Si", -4.6, -2.74, 12.84], ["Si", -4.61, 2.8, 12.91], ["Si", -3.44, 0.76, 10.75], ["Si", -3.46, 3.35, 10.76], ["Si", -2.32, 1.36, 12.89], ["Si", -2.28, 6.75, 12.9], ["Si", -1.14, 4.83, 10.8], ["Si", -5.73, -4.75, 14.99], ["Si", -0.03, 5.36, 12.95], ["Si", -4.6, -1.33, 17.14], ["Si", -3.44, -3.28, 14.98], ["Si", -3.42, -0.7, 15.03], ["Si", -2.27, -2.67, 17.13], ["Si", -6.88, -1.25, 4.32], ["Si", -1.15, 0.74, 15.04], ["Si", -1.14, 3.25, 15.08], ["Si", -4.64, -2.76, 4.32], ["Si", -4.64, 2.78, 4.34], ["Si", -3.44, 0.74, 2.17], ["Si", -8.04, -8.72, 6.37], ["Si", -2.3, 1.36, 4.27], ["Si", -6.88, -5.34, 8.57], ["Si", -5.77, -7.39, 6.38], ["Si", -5.78, -4.79, 6.45], ["Si", -4.58, -6.71, 8.65], ["Si", -4.63, -1.29, 8.59], ["Si", -8.04, 4.8, 6.41], ["Si", -12.7, -4.63, 10.71], ["Si", -6.89, 5.37, 8.54], ["Si", -11.55, -1.26, 12.91], ["Si", -10.37, -3.26, 10.75], ["Si", -10.32, -0.66, 10.7], ["Si", -9.21, -2.67, 12.89], ["Si", -9.2, 2.89, 12.88], ["Si", -8.07, 0.78, 10.77], ["Si", -8.07, 3.33, 10.75], ["Si", -6.9, 1.38, 12.9], ["Si", -6.9, 6.77, 12.92], ["Si", -5.73, 4.8, 10.78], ["Si", -5.76, 7.36, 10.72], ["Si", -4.62, 5.35, 12.93], ["Si", -9.2, -1.3, 17.19], ["Si", -8.05, -3.26, 15.01], ["Si", -8.05, -0.65, 15.01], ["Si", -6.9, -2.7, 17.13], ["Si", -6.89, 2.78, 17.18], ["Si", -5.79, 0.74, 15.04], ["Si", -5.75, 3.33, 15.06], ["Si", -4.58, 1.36, 17.19], ["Si", -9.14, 2.69, 4.29], ["Si", -3.45, 4.72, 15.07], ["Si", -3.44, 7.39, 15.03], ["Si", -6.9, 1.3, 4.32], ["Si", -11.47, -5.32, 8.54], ["Si", -10.31, -7.38, 6.37], ["Si", -10.33, -4.8, 6.41], ["Si", -9.24, -6.76, 8.49], ["Si", -9.2, -1.26, 8.57], ["Si", -8.05, -3.38, 6.42], ["Si", -8.04, -0.72, 6.46], ["Si", -6.88, -2.75, 8.58], ["Si", -6.94, 2.77, 8.63], ["Si", -12.65, 0.73, 10.77], ["Si", -1.15, -4.7, 6.41], ["Si", -11.52, 1.36, 12.88], ["Si", 0.06, -1.26, 8.6], ["Si", -10.34, 4.81, 10.71], ["Si", -10.39, 7.41, 10.76], ["Si", -9.17, 5.43, 12.87], ["Si", 2.3, 2.71, 8.62], ["Si", -7.99, 8.77, 10.79], ["Si", -12.63, -0.71, 15.04], ["Si", -6.91, 9.34, 12.94], ["Si", 0.0, -5.34, 12.86], ["Si", -10.32, 0.78, 15.02], ["Si", -10.34, 3.32, 15.02], ["Si", -9.21, 1.29, 17.16], ["Si", -9.21, 6.77, 17.22], ["Si", -8.07, 4.77, 15.03], ["Si", -8.0, 7.44, 15.07], ["Si", -6.83, 5.42, 17.21], ["Si", -6.93, 10.87, 17.23], ["Si", -5.76, 8.81, 15.09], ["Si", -10.34, -0.73, 19.31], ["Si", -9.2, 5.34, 4.31], ["Si", -13.76, -1.31, 8.57], ["Si", -8.02, 0.79, 19.28], ["Si", -12.67, -0.73, 6.42], ["Si", -11.51, -2.74, 8.59], ["Si", -11.51, 2.75, 8.59], ["Si", -10.37, 0.73, 6.45], ["Si", -10.4, 3.36, 6.48], ["Si", -9.19, 1.31, 8.6], ["Si", -9.18, 6.83, 8.58], ["Ti", -1.15, -6.06, 10.72], ["Ti", -2.35, -8.03, 8.61], ["Ti", -1.15, 2.08, 10.76], ["Ti", -2.25, 0.03, 8.57], ["Ti", -3.44, -6.01, 15.03], ["Ti", -1.12, -2.03, 15.0], ["Ti", -2.28, -4.01, 12.83], ["Ti", -3.44, -2.01, 2.2], ["Ti", -5.73, -10.05, 6.39], ["Ti", 2.28, 4.1, 12.92], ["Ti", -1.13, -1.99, 6.44], ["Ti", -2.34, -4.01, 4.3], ["Ti", -3.47, 6.13, 10.75], ["Ti", -5.75, -1.96, 14.97], ["Ti", -6.94, -4.02, 12.86], ["Ti", -3.44, 2.03, 15.06], ["Ti", -4.61, 0.03, 12.9], ["Ti", -2.31, 4.06, 12.94], ["Ti", -8.03, -6.09, 6.38], ["Ti", -3.4, 2.06, 6.46], ["Ti", -4.6, 0.05, 4.32], ["Ti", -3.41, -1.97, 10.73], ["Ti", -4.62, -4.05, 8.59], ["Ti", -10.35, -1.98, 15.05], ["Ti", -8.05, 2.07, 15.03], ["Ti", -6.91, 4.08, 12.91], ["Ti", -8.02, -2.07, 19.31], ["Ti", -4.61, 8.08, 12.9], ["Ti", -10.35, -2.02, 6.43], ["Ti", -4.57, 4.06, 17.22], ["Ti", -6.91, 4.05, 4.28], ["Ti", -8.09, -2.04, 10.71], ["Ti", -9.2, -4.01, 8.59], ["Ti", -5.77, 2.04, 10.76], ["Ti", -6.91, 0.05, 8.61], ["Ti", -11.49, 4.08, 12.84], ["Ti", -8.06, 10.12, 15.11], ["Ti", -9.18, 8.07, 12.91], ["Ti", -10.32, 2.03, 19.3], ["Ti", -11.51, 0.0, 17.16], ["Ti", -12.68, 2.01, 6.47], ["Ti", -10.29, 6.11, 6.47], ["Ti", -10.35, 2.07, 10.74], ["Ti", -11.53, 0.05, 8.6], ["Ti", -9.17, 4.11, 8.56], ["Ru", -0.06, 4.08, 8.71], ["Ru", 0.01, 0.03, 12.92], ["Ru", -3.52, -6.08, 6.43], ["Ru", -4.58, -8.09, 4.25], ["Ru", 1.18, 2.08, 6.47], ["Ru", 0.09, 0.05, 4.22], ["Ru", -4.62, 4.11, 8.66], ["Ru", -1.15, 6.11, 15.13], ["Ru", -4.56, -3.98, 17.06], ["Ru", -5.75, -2.0, 6.46], ["Ru", -6.88, -4.11, 4.28], ["Ru", -5.85, -6.13, 10.79], ["Ru", -6.9, -8.04, 8.56], ["Ru", -11.56, -3.99, 12.87], ["Ru", -9.29, -0.05, 12.84], ["Ru", -5.73, 6.08, 15.06], ["Ru", -6.85, -0.03, 17.21], ["Ru", -8.03, 2.1, 6.48], ["Ru", -5.72, 6.04, 6.33], ["Ru", 1.23, -1.96, 10.77], ["Ru", -9.14, 4.12, 17.15], ["Ru", -6.95, 8.09, 17.29], ["Ru", -12.64, -1.98, 10.79], ["Ru", -13.78, -4.05, 8.45], ["Ru", -8.05, 6.09, 10.62]]}, "notes_on_the_results": {"doubts": ["Above about 300 µΩ·cm, localisation and the functionals' too small gaps matter, so the true value may be far higher."]}, "run_times": ["relaxations with the learned potential PET-MAD, and not DFT, 4 runs (210 atoms): 30 to 54 s each on 4 vCPUs (AMD EPYC, Intel Xeon).", "PBEsol relaxation, in VASP, 4 runs (210 atoms): 601 to 2,627 s each on 32 vCPUs (Intel Xeon).", "r²SCAN single point with optical matrix elements, in VASP, 6 runs (210 atoms): 2,496 to 3,486 s each on 32 vCPUs (AMD EPYC).", "PBEsol single point with optical matrix elements, in VASP, 6 runs (210 atoms): 1,178 to 2,320 s each on 32 vCPUs (AMD EPYC).", "LDA single point with optical matrix elements, in VASP, 6 runs (210 atoms): 875 to 2,096 s each on 32 vCPUs (AMD EPYC, Intel Xeon)."]}